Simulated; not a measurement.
{"formula": "La13Zn2", "space_group": "P-1", "property": "magnetic moments under pressure", "method": {"name": "r²SCAN, from cells of slightly less and more volume with the shape and atoms relaxed, at 0 K", "program": "dft", "known_error": "In our tests of r²SCAN on three strongly magnetic metals, the net moment's fall with pressure was within 12% of the measured one in two of them, but three times too small in YFe₂, and in 29 crystals whose d ln m/d ln V was 1 or more, another meta-GGA found no magnetic order in half, and typically differed by a factor of two in the rest."}, "caution": "Some of these results are doubtful; see the notes after them.", "values": {"log_moment_slope_with_log_volume": null, "hydrostatic_bulk_modulus_GPa": null}, "structure": {"cell": {"a": 6.684, "b": 8.783, "c": 9.796, "alpha": 68.96, "beta": 77.51, "gamma": 81.58}, "sites": [["La", "1a", 0, 0, 0], ["La", "2i", 0.049, 0.4273, 0.6953], ["La", "2i", 0.208, 0.172, 0.2413], ["La", "2i", 0.2499, 0.5961, 0.9469], ["La", "2i", 0.2707, 0.9829, 0.6432], ["La", "2i", 0.4724, 0.3611, 0.4221], ["La", "2i", 0.4695, 0.7876, 0.161], ["Zn", "2i", 0.1184, 0.7905, 0.451]], "relaxed_in": "r²SCAN", "starting_structure": "a calculated one from the Alexandria database"}, "ground_state": {"method": "r²SCAN", "program": "dft", "energy_above_hull_meV_per_atom": 19, "magnetic_order": "antiferromagnetic"}, "notes_on_the_results": {"notes": ["Those differ slightly, which adds to the error of any difference between the runs, and can by itself fail a check.", "Under pressure the cell's shape doesn't follow smoothly, so the numbers that follow may be far off, and don't count as results. With 2% less and more volume (steps of 0.02 in ln V), and the shape and atoms relaxed, in the same magnetic order, the pressure changes by +0.11 and −0.51 GPa, which is a bulk modulus of 15.4 GPa. Each 1% of volume changes a by 0.42%, b by 0.12% and c by 0.39%, and the angles too. The moments are lost when squeezed, so no slope is given. From the squeezed cell to the stretched one, the integral of the spin density's size is 0.000, 0.343 and 0.375 μB per atom.", "The remaining notes are on the crystal's structure and ground state.", "Only some starts reach its moments, and DFT often gives such a metal moments that the real one lacks, so this one's may not be real."]}, "run_times": {"this_property": ["r²SCAN relaxation in a fixed cell, with its SCF unconverged, 5 runs (15 atoms, 180 k-points, spin-polarised): 20 to 58 min each on 16 vCPUs (Intel Xeon), summing to 3.0 h.", "r²SCAN relaxation in a fixed cell, 5 runs (15 atoms, 180 k-points, spin-polarised): from 34 min (5 steps) to 3.1 h (7 steps) on 32 vCPUs (Intel Xeon), summing to 6.1 h.", "r²SCAN relaxation in a fixed cell, 11 runs (15 atoms, 180 k-points, spin-polarised): from 36 min (7 steps) to 2.4 h (11 steps) on 16 vCPUs, summing to 17 h.", "r²SCAN relaxation in a fixed cell (15 atoms, 180 k-points, spin-polarised, 4 steps): 24 min on 16 vCPUs (Intel Xeon).", "Together these used 516 vCPU-hours."]}}